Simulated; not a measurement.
{"formula": "FeNi4Ru", "space_group": "P-1", "property": "plasma frequency and Fermi velocity", "method": {"name": "r²SCAN", "program": "The DFT code and BoltzTraP2 26.3.1", "known_error": "In our tests on 28 metals, its plasma frequencies missed the measured ones by 13% in the median and were mostly too high, most of all in the magnets Fe and FeSn, at 1.7 and 2.6 times the measured."}, "notes": ["BoltzTraP2 interpolated the bands from 5866 irreducible k-points. The sums over the Fermi surface are at 300 K, without spin–orbit coupling. The plasma frequency is Drude's, unscreened. All electrons are taken to have one mean free path λ, which isn't calculated. Correlations that make electrons heavier are left out.", "These are the figures of the magnetic order that is given, and can change much with that order.", "The remaining notes are on the crystal's structure and ground state.", "r²SCAN puts the magnetic metals Cr, Fe and Co too low in energy beside many of their compounds, so one that has been made can seem unstable, most of all where that element is among its competing phases.", "r²SCAN can give a metal moments that are too large, or that the real one lacks, and can choose the wrong order."], "values": {"plasma_frequency_eV": 3.32, "rms_fermi_velocity_1e5_m_per_s": 2.27, "resistivity_times_mean_free_path_1e-16_ohm_m2": 12.5, "lowest_plasma_frequency_eV": 2.71, "highest_plasma_frequency_eV": 3.8, "resistivity_times_mean_free_path_along_best_axis_1e-16_ohm_m2": 10.4, "resistivity_times_mean_free_path_along_worst_axis_1e-16_ohm_m2": 16.3, "spin_polarisation_of_current_percent": 40}, "structure": {"cell": {"a": 4.38, "b": 5.061, "c": 6.661, "alpha": 100.6, "beta": 96.45, "gamma": 106.96}, "sites": [["Fe", "2i", 0.2395, 0.2818, 0.4211], ["Ni", "2i", 0.2491, 0.1158, 0.7456], ["Ni", "2i", 0.2516, 0.6254, 0.7368], ["Ni", "2i", 0.2501, 0.9655, 0.0861], ["Ni", "2i", 0.2545, 0.7915, 0.413], ["Ru", "2i", 0.2484, 0.4617, 0.0763]], "relaxed_in": "r²SCAN", "starting_structure": "a calculated one from the Alexandria database"}, "ground_state": {"method": "r²SCAN", "program": "dft", "energy_above_hull_meV_per_atom": 105, "magnetic_order": "ferromagnetic"}, "notes_on_the_results": {"notes": ["The plasma frequency is 3.80 eV at 13° from the normal to the ac plane, 3.36 at 12° from c and 2.71 at 7° from a, with a root mean square of 3.32.", "The resistivity times λ is 10.4 × 10⁻¹⁶ Ω m² at 15° from the normal to the ac plane, 12.3 at 6° from c and 16.3 at 5° from the normal to the bc plane, with a harmonic mean of 12.5.", "The mean plasma frequency is 2.78 eV for the majority spin and 1.83 eV for the minority spin, which add in squares. In these sums the two spins have 0.27 and 0.67 states per eV and atom, with root-mean-square velocities of 3.55 and 1.48 × 10⁵ m/s. With one relaxation time, the current's spin polarisation is 40%, in favour of the majority spin."]}, "run_times": {"this_property": ["r²SCAN single point with band energies, 32 runs (12 atoms, 693 k-points, spin-polarised): from 69 s (bands at 326 k-points) to 3.6 min (bands at 320 k-points) on 16 vCPUs (Intel Xeon), summing to 62 min.", "BoltzTraP2, band interpolation and Boltzmann transport, 3 runs (12 atoms): from 5 s (19 bands, 266 irreducible k-points) to 21 s (19 bands, 2,116 irreducible k-points) on 4 vCPUs (AMD EPYC), summing to 33 s.", "BoltzTraP2, band interpolation and Boltzmann transport (12 atoms, 20 bands, 5,866 irreducible k-points): 81 s on 32 vCPUs (Intel Xeon).", "Together these used 17 vCPU-hours."]}}